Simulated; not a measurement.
{"formula": "Ba2Cu2F7", "space_group": "P-1", "property": "relaxed structure and formation energy", "method": {"name": "r²SCAN", "program": "dft", "known_error": "On oxides and halides in our tests, it missed measured formation enthalpies by 0.07 eV per atom and volumes by 1% on average. Its competing phases and elements may have used any of our builds. Put on one zero, their energies agreed within 0.13 meV per atom in nine of ten, but about one magnetic run in fifty ended in another state."}, "notes": ["A learned potential took the relaxation's first steps, and DFT finished it. No distortion of lower symmetry was looked for, except any that an order of spins or orbitals brings, so the crystal may be unstable against one.", "The hull is built from a list of measured and predicted phases of these elements, in the same method. Most of those were relaxed by a learned potential and then loosely by DFT, which in a few left the potential's cell as it was.", "In our tests the cohesive energies of 22 transition metals missed by 0.4 eV per atom on average, and a compound carries its elements' errors in proportion.", "A label such as F1 counts that element's sites, in the structure's order.", "The formation energy is relative to bcc Ba, fcc Cu and F₂ molecules.", "Our list of phases has no other structure of this formula, so none was compared.", "r²SCAN can choose the wrong magnetic order, or give one to a crystal that really has none."], "caution": "Some of these results are doubtful; see the notes after them.", "structure": {"cell": {"a": 4.972, "b": 6.151, "c": 6.78, "alpha": 66.16, "beta": 82.35, "gamma": 82.39}, "sites": [["Ba", "2i", 0.2486, 0.6157, 0.2322], ["Cu", "2i", 0.2353, 0.9962, 0.6401], ["F", "1a", 0, 0, 0], ["F", "2i", 0.0558, 0.7784, 0.5571], ["F", "2i", 0.3257, 0.297, 0.6411], ["F", "2i", 0.4785, 0.7509, 0.8307]], "relaxed_in": "r²SCAN", "before_relaxation": {"source": "a calculated one from the Alexandria database", "space_group": "P-1", "cell": {"a": 5.217, "b": 6.123, "c": 6.79, "alpha": 66.95, "beta": 83.35, "gamma": 82.76}, "sites": [["Ba", "2i", 0.2517, 0.616, 0.2333], ["Cu", "2i", 0.2318, 0.9928, 0.6433], ["F", "1a", 0, 0, 0], ["F", "2i", 0.0461, 0.7741, 0.5609], ["F", "2i", 0.3366, 0.2934, 0.6409], ["F", "2i", 0.469, 0.7455, 0.8335]]}}, "values": {"formation_energy_eV_per_atom": -2.927, "energy_above_hull_meV_per_atom": 135, "cohesive_energy_eV_per_atom": 4.57, "band_gap_eV": 0.24, "gap_is_direct": true, "least_direct_gap_eV": 0.24, "density_g_per_cm3": 4.74, "volume_Å3_per_atom": 17.03, "magnetic_order": "ferromagnetic", "kind_of_order_is_decided_in_this_method": false, "net_moment_μB_per_formula_unit": 1.0, "dimensions_of_bonding": 3, "is_polar": false, "nearest_neighbours_Å": {"Cu–F": 1.94, "Ba–F": 2.52}, "neighbours": {"Ba": "8 F at 2.52 to 2.91 Å", "Cu": "5 F (4 at 1.94 to 2.07 and 1 at 2.57 Å)", "F1": "2 Ba at 2.52 Å and 2 Cu at 2.57 Å", "F2": "2 Cu at 1.99 and 2.07 Å (103° apart) and 2 Ba at 2.78 and 2.79 Å", "F3": "1 Cu at 1.96 Å and 3 Ba (1 at 2.58, 1 at 2.71 and 1 at 2.91 Å)", "F4": "1 Cu at 1.94 Å and 2 Ba at 2.63 and 2.65 Å"}, "shortest_distances_of_other_pairs_Å": {"Cu–Cu": 3.03, "Ba–Cu": 3.44, "Ba–Ba": 3.96}, "lowest_mixture_of_other_formulas": [{"formula": "Ba2CuF6", "space_group": "Cmce", "share_of_atoms": 0.665, "formation_energy_eV_per_atom": -3.434, "structure_is_from": "the Materials Project"}, {"formula": "Ba6Cu11F34", "space_group": "P-1", "share_of_atoms": 0.29, "formation_energy_eV_per_atom": -2.689, "structure_is_from": "the Materials Project"}, {"formula": "Cu", "share_of_atoms": 0.045}], "energy_above_that_mixture_meV_per_atom": 135}, "notes_on_the_results": {"notes": ["Another state ties with parallel spins, which are shown by convention.", "The lowest orders that were compared lie within 1 meV per magnetic atom of each other, so in this method the crystal would order only below about 10 K, if at all, unless other pairs of spins couple more strongly.", "Through its 8 F, Ba shares faces with 1 Ba and 1 Cu, edges with 2 Ba and 2 Cu, and corners with 3 Ba and 4 Cu. Through its 5 F, Cu shares a face with 1 Ba, edges with 2 Ba and 1 Cu, and corners with 4 Ba and 1 Cu (Cu–F–Cu 180°).", "The magnetic order is undecided, since the lowest states are too close to rank with confidence.", "The band gap is direct, at a point near k = (0.22, 0.55, 0.27). Both edges of the gap belong to the minority spin. The valence bands are as high at the zone-boundary point k = (0.5, 0.5, 0), to within 0.01 eV. The conduction bands are as low at the zone-boundary point k = (0, 0.5, 0.5), to within 0.01 eV. Here k is in the reciprocal axes of the conventional cell.", "Without a U, the gap in r²SCAN of a compound with moments on an open d shell can be several times too narrow."]}, "run_times": {"relaxation_and_ground_state": ["The learned potential PET-MAD, first guess at the structure, which DFT may not use (11 atoms): 10 s on 4 vCPUs (AMD EPYC).", "r²SCAN single point, 2 runs (11 atoms): 13 s (100 k-points, light settings) and 15 s (60 k-points, spin-polarised) on 4 vCPUs (AMD EPYC).", "r²SCAN single point, 27 runs (spin-polarised): from 6 s (11 atoms, 100 k-points, light settings) to 26 s (22 atoms, 120 k-points) on 16 vCPUs (AMD EPYC), summing to 5.8 min.", "r²SCAN relaxation (11 atoms, 100 k-points, spin-polarised, 6 steps): 14 s on 16 vCPUs (AMD EPYC).", "r²SCAN single point with band energies, 2 runs (11 atoms, 240 k-points, spin-polarised): 26 s (bands at 78 k-points) and 30 s (bands at 357 k-points) on 16 vCPUs (AMD EPYC).", "Together these used 1.9 vCPU-hours."]}}